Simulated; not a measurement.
{"formula": "Y5GaAl4", "space_group": "P4/mmm", "property": "orbital make-up of the electronic states", "method": {"name": "r²SCAN, with Löwdin's projections of the states", "program": "our DFT code", "known_error": "In our tests on 61 crystals, our DFT code and VASP agreed within 0.05 eV on a centre and 1 point on a share nine times in ten, but another choice of orbitals often changes a share by 10 to 60% of itself, and typically moves a centre by 0.1 eV, or by 0.3 for an early metal's d and 0.7 for a metal's p."}, "notes": ["Our DFT code projects the states on free atoms' orbitals, made orthogonal by Löwdin's method, and our own script averages over energy, so counts and shares are approximate.", "A shell's centre is the mean energy of the middle 80% of its filled states, over all its element's atoms, and its marks are the means around their 10% and 90% points. Its count includes its share of the bonds, so a formally empty shell has one too.", "Energies are from the Fermi level, and states are counted down to −17 eV. A shell may have gaps between its marks, so its centre is a mean and needn't be a level. Weight in a distant band can pull a mark far out, and the centre too.", "Densities of states are of both spins, and are converged to about 5%, except beside narrow peaks and in dips. Those at the Fermi level are averaged over about 0.1 eV, so beside a steep edge they take in its tail.", "The rest of the states lies in shells that aren't named, such as most elements' outer s, or in no orbital, as between the atoms. Most metals' empty p shells aren't projected on, so their neighbours' counts and shares take in part of that weight.", "The d shell of Y is wide enough to take in part of the neighbours' states, so its weight in the filled states and at the Fermi level can be too high."], "structure": {"cell": {"a": 3.59, "c": 18.04}, "sites": [["Y", "1a", 0, 0, 0], ["Y", "2g", 0, 0, 0.2005], ["Y", "2g", 0, 0, 0.4021], ["Ga", "1d", 0.5, 0.5, 0.5], ["Al", "2h", 0.5, 0.5, 0.1003], ["Al", "2h", 0.5, 0.5, 0.3009]], "relaxed_in": "r²SCAN", "starting_structure": "a calculated one from the Alexandria database"}, "values": {"filled_shells": {"Y 4d": {"electrons_per_atom": 2.2, "centre_eV": -2.19, "lower_mark_eV": -5.5, "upper_mark_eV": -0.5}, "Ga 4s": {"electrons_per_atom": 1.2, "centre_eV": -6.55, "lower_mark_eV": -7.9, "upper_mark_eV": -3.9}, "Ga 4p": {"electrons_per_atom": 2.2, "centre_eV": -2.22, "lower_mark_eV": -5.0, "upper_mark_eV": -0.8}, "Al 3p": {"electrons_per_atom": 2.1, "centre_eV": -2.29, "lower_mark_eV": -5.1, "upper_mark_eV": -0.9}}, "states_at_the_fermi_level_per_eV_per_atom": 0.34, "mean_states_per_eV_per_atom_in_ranges_from_the_fermi_level": {"−1.5 to 0 eV": 0.52, "−0.3 to 0 eV": 0.32, "0 to 0.3 eV": 0.38, "0 to 1.5 eV": 0.95}, "shares_at_the_fermi_level_percent": {"Y 4d": 62, "Al 3p": 17, "Ga 4p": 6, "Ga 4s": 2, "the rest": 13}, "states_at_the_fermi_level_per_eV_per_atom_of_its_element": {"Y 4d": 0.42, "Ga 4s": 0.065, "Ga 4p": 0.2, "Al 3p": 0.14}}, "ground_state": {"method": "r²SCAN", "program": "our DFT code", "energy_above_hull_meV_per_atom": 60, "magnetic_order": "none"}, "notes_on_the_results": {"notes": ["Within 1.5 eV of the Fermi level the density of states, per eV and atom and averaged over about 0.1 eV, is highest (1.51) at +0.95 eV. Within 1.5 eV of the Fermi level it is lowest (0.30) at −0.15 eV."]}, "run_times": {"this_property": ["Our DFT code, r²SCAN single point with density of states (10 atoms, 300 k-points, 1,296-point k-mesh for the density of states): 16 s on 16 vCPUs (AMD EPYC)."]}}